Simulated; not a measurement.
{"formula": "ZnRu2O6", "space_group": "P321", "property": "dielectric response", "method": {"name": "PBEsol+U (U = 3.5 eV on Ru) perturbation theory, at 0 K", "program": "dft", "known_error": "In our tests of PBEsol on magnetic insulators, nearly all with a U, the electronic permittivity was typically 17% above the measured one (17 crystals, whose mean errors ran from 5 to 40%), and the static one typically 15% off, mostly too high, and at worst by about 43% (19, many measured at room temperature), but no tested crystal had a moment on a 4d or 5d metal."}, "notes": ["HSE06, or a U, can also open a gap in a crystal that is really a metal, and an insulator's response then doesn't apply to it.", "The remaining notes are on the crystal's structure and ground state.", "Without a U, r²SCAN can turn an insulating oxide or halide with moments into a metal.", "r²SCAN can give a metal moments that are too large, or that the real one lacks, and can choose the wrong order."], "caution": "Some of these results are doubtful; see the notes after them.", "values": {"static_permittivity": null, "electronic_permittivity": null, "ionic_permittivity": null, "refractive_index": null, "principal_refractive_indices": null, "birefringence": null, "reflectance_below_the_gap": null, "electronic_polarisability_Å3_per_formula_unit": null, "static_permittivity_tensor": null, "electronic_permittivity_tensor": null, "born_charges_e": null, "infrared_active_frequencies_cm-1": null, "permittivity_that_each_adds": null, "other_optical_frequencies_cm-1": null, "highest_polar_longitudinal_frequency_cm-1": null}, "structure": {"cell": {"a": 8.578, "c": 4.321}, "sites": [["Zn", "1a", 0, 0, 0], ["Zn", "2d", "1/3", "2/3", 0.4996], ["Ru", "3e", 0.654, 0, 0], ["Ru", "3f", 0.3202, 0, 0.5], ["O", "6g", 0.1023, 0.5439, 0.7496], ["O", "6g", 0.1105, 0.8797, 0.7548], ["O", "6g", 0.2155, 0.7805, 0.254]], "relaxed_in": "r²SCAN", "starting_structure": "a calculated one from the Alexandria database"}, "ground_state": {"method": "r²SCAN", "program": "dft", "energy_above_hull_meV_per_atom": 45, "magnetic_order": "ferrimagnetic"}, "notes_on_the_results": {"notes": ["No permittivity is given. In r²SCAN the gap is under 0.3 eV, so the crystal was relaxed again in PBEsol+U, with a U of 3.5 eV on Ru. These results are for that crystal, and the structure that is given is the one from which it began. The new cell is 0.5% smaller. In PBEsol+U the crystal has no gap, so it screens a steady field completely.", "The crystal has no gap in r²SCAN, and a separate run found one of 0.94 eV in HSE06.", "The remaining notes are on the crystal's structure and ground state.", "The crystal lies 45 meV per atom above another structure of this formula, one built by analogy with a form of MgRu₂O₆, in space group P4_2/mnm.", "Its opposed Ru moments are equal, as in an antiferromagnet, and it counts as ferrimagnetic only because no symmetry relates their sites.", "The ground state leaves out spin–orbit coupling, which is strong on Ru, and can change or remove the moments, and with them the order and any gap."]}, "run_times": {"this_property": ["PBEsol+U single point, 6 runs (27 atoms, 36 k-points, spin-polarised): 26 to 58 s each on 4 vCPUs (Intel Xeon), summing to 4.0 min.", "PBEsol+U single point (27 atoms, 360 k-points, spin-polarised): 72 s on 16 vCPUs (Intel Xeon).", "PBEsol+U search for the lowest filling of the orbitals (27 atoms, 16 k-points, spin-polarised, light settings): 44 s on 4 vCPUs (Intel Xeon).", "PBEsol+U relaxation (27 atoms, 180 k-points, spin-polarised, 6 steps): 49 s on 16 vCPUs (Intel Xeon).", "PBEsol+U single point with band energies, 3 runs (27 atoms, 360 k-points, spin-polarised): from 25 s (bands at 11 k-points) to 2.9 min (bands at 317 k-points) on 16 vCPUs, summing to 4.8 min.", "Together these used 2.1 vCPU-hours."]}}